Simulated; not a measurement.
{"material": "amorphous SiO₂/largely crystalline HfO₂ with an oxide layer of 75% Sc and 25% Nb", "family": "dipole layers between amorphous silica and largely crystalline hafnia", "design": {"dopant": "Sc", "codopant": "Nb", "share": 25}, "added_cations_1e14_per_cm2": {"Nb": 1.81, "Sc": 5.44}, "method": "Learned potentials made this structure. NEP89 quenched the two films, and PET-MAD relaxed them, and then, with every mass set to 25 u, melted the middle of the stack at 5000 K, held it at 3200 K for 4.5 ps, cooled it to 1400 K in 9 ps and then to 100 K, and relaxed it. r²SCAN at 500 eV (PAW, Γ point, dipole correction) then relaxed it for up to 12 steps, towards 0.12 eV/Å. Atoms tagged 0 stayed where the potentials put them, and those tagged 2 moved as one body. The undoped stacks' and crystalline oxides' values were calculated beforehand in the DFT code, with the same PAW files. A threshold shift is the vacuum step of a blank, which is the same stack with a layer of HfO₂, less this stack's.", "check_against_measurements": "This method missed its check: for six elements, differences between mean shifts were 0.32 V off, where 0.25 was allowed and predicting no change gives 0.44. That supports a large change's direction, and not its size. The other quantities are unchecked. No measured shift was compared for Nb. Measured with Sc alone, in other stacks: −0.05 V for a whole film of its oxide, with fixed charge taken out (Adachi et al., ECS Transactions 11(4), 157, 2007).", "limits": "There is no silicon channel, gate metal or fixed charge, and the layer was put at the interface by hand. The potentials have no explicit long-range electrostatics. PET-MAD's energies favour large dipoles more than r²SCAN's do, so it probably exaggerates differences between layers. The slab's free faces can set its gap. The melt's height is fixed by an assumed volume for each oxide, which the added thickness mostly repeats.", "note": "This is one small glass. Its step scatters from glass to glass by 0.6 to 1.2 V, depending on the layer, so only the mean of many is a prediction. A state's shares are as the DFT code divides it among the atoms, and another division would give other shares.", "zero_of_the_shifts": "The blank only adds HfO₂ to HfO₂, which should shift nothing, yet its vacuum step lies 0.26 ± 0.05 V from that of the stack with no layer, for an unknown cause. So the zero of these shifts is unsure by about that much, and those from the blank were mostly more negative than the measured ones. This layer's mean shift is negative from the blank and positive from the stack with no layer, so the calculation doesn't show which way it moves a threshold.", "threshold_shift_of_all_cells_V": {"mean": -0.209, "standard_error": 0.058, "cells": 128, "mean_from_the_stack_with_no_layer": 0.055}, "r2SCAN": {"vacuum_step_hafnia_less_silica_eV": -1.66, "slab_gap_eV": 3.908, "highest_filled_state_shares": {"O": 0.94, "Si": 0.0, "Hf": 0.06, "Sc": 0.0, "Nb": 0.0}, "lowest_empty_state_shares": {"O": 0.3, "Si": 0.01, "Hf": 0.03, "Sc": 0.1, "Nb": 0.56}, "threshold_shift_V": 0.57, "largest_force_left_eV_per_angstrom": 0.284, "dopants": {"Nb": {"effective_coordination_number": 4.73, "oxygen_bond_angstrom": 1.947, "share_of_its_oxygens_on_Si": 0.17, "share_of_its_oxygens_on_Hf": 0.67}, "Sc": {"effective_coordination_number": 4.51, "oxygen_bond_angstrom": 2.038, "share_of_its_oxygens_on_Si": 0.58, "share_of_its_oxygens_on_Hf": 0.54}}, "Si_O_Si_bridges": 40, "oxygens_on_one_Si": 16, "O_O_bonds": 0}, "structure_from_the_learned_potentials": {"cell_angstrom": [10.5, 10.5, 29.0], "elements": "O O O Si O O Si Si O O O O O O Si O O Si Si O O O Si O O Si Si Si Si O O O Si Si O O O O O O O O O Si O Si O O O O O O Si Si Si O Si O Si O Si O O Si O Si Si O O O O O O O Hf Hf O O O Hf O O O Hf O Hf Hf O O O O Hf O Hf O O Hf O Hf O Hf O O Hf O Hf O O O O O O Hf O O O O Hf Hf Hf O O O O O Hf O Hf O O O Hf Hf Hf O O Hf O Hf O O O O O O O Sc Sc O O Sc O Nb O O O Nb Sc Sc O O O O O O Sc", "tags": "0101010001001100011110011111000000101000011100110011001110000000111100112121111221111222211111112111122221221222211122112221111212112112212211211111111111111111111111", "positions_angstrom": [[1.491, 1.993, 8.811], [2.053, 4.238, 10.009], [9.067, 2.102, 5.306], [7.578, 1.444, 15.429], [9.126, 8.83, 7.463], [0.428, 3.752, 12.024], [10.117, 4.784, 8.187], [3.852, 3.66, 6.474], [1.049, 8.034, 7.53], [2.58, 7.907, 10.173], [8.272, 7.332, 5.463], [5.706, 0.946, 8.032], [7.238, 1.965, 9.915], [0.124, 10.196, 8.92], [5.2, 6.271, 7.089], [8.322, 10.027, 5.268], [3.523, 3.583, 8.035], [0.646, 0.967, 9.745], [1.815, 4.491, 11.573], [1.68, 6.098, 11.674], [7.029, 8.03, 11.832], [2.605, 4.09, 5.562], [10.39, 8.672, 8.466], [1.52, 0.428, 10.942], [8.864, 8.158, 14.09], [1.017, 6.108, 15.718], [6.391, 9.205, 10.834], [9.736, 3.377, 10.923], [1.323, 4.971, 5.937], [8.034, 4.657, 5.659], [4.728, 7.453, 6.083], [4.507, 6.543, 8.536], [7.152, 0.854, 8.784], [3.943, 8.838, 6.379], [3.022, 3.829, 12.408], [4.949, 4.838, 6.385], [9.844, 4.545, 9.775], [9.481, 3.463, 7.483], [6.614, 1.457, 5.587], [8.233, 0.871, 7.564], [0.058, 4.29, 5.197], [7.246, 9.874, 9.605], [3.64, 1.155, 12.761], [3.926, 7.938, 9.221], [1.112, 4.947, 7.565], [1.286, 8.006, 5.917], [9.93, 1.889, 10.335], [9.802, 6.098, 12.87], [4.82, 10.1, 5.952], [6.773, 6.34, 7.35], [6.364, 8.956, 14.477], [10.488, 7.671, 9.798], [9.26, 3.594, 5.866], [5.319, 1.043, 6.442], [2.715, 2.967, 9.255], [3.679, 8.96, 13.137], [3.952, 2.539, 11.935], [9.29, 6.03, 7.548], [9.034, 8.709, 5.839], [0.013, 8.662, 5.189], [8.076, 6.075, 6.466], [2.578, 8.879, 5.529], [1.52, 6.485, 5.44], [8.101, 0.973, 5.942], [6.064, 10.449, 11.85], [1.19, 7.458, 10.891], [10.206, 7.531, 13.466], [0.679, 8.318, 12.247], [3.565, 8.89, 7.958], [4.25, 2.17, 6.046], [3.667, 2.261, 10.35], [0.846, 7.356, 14.649], [6.91, 5.531, 23.104], [5.12, 3.909, 15.435], [4.198, 5.768, 23.204], [8.543, 7.672, 19.589], [4.95, 2.566, 18.559], [5.427, 5.462, 17.668], [3.037, 2.002, 16.928], [4.315, 1.866, 23.244], [8.222, 0.417, 23.246], [6.87, 6.999, 16.065], [8.471, 2.815, 15.139], [2.136, 8.796, 18.511], [5.461, 2.967, 12.164], [6.98, 7.459, 22.418], [1.416, 3.724, 21.635], [5.276, 7.481, 23.637], [10.496, 3.649, 23.224], [8.921, 9.057, 18.047], [0.91, 10.186, 19.512], [3.228, 3.774, 15.854], [8.505, 3.39, 11.989], [5.122, 9.151, 19.519], [5.816, 9.407, 17.355], [6.638, 7.721, 19.244], [9.572, 9.239, 23.04], [8.943, 1.726, 18.252], [4.334, 4.419, 19.015], [2.355, 5.446, 15.02], [10.166, 0.131, 17.956], [8.039, 8.217, 23.811], [8.325, 6.341, 21.273], [9.188, 5.268, 22.798], [5.705, 2.115, 21.811], [5.056, 10.366, 13.734], [2.729, 2.275, 22.162], [4.908, 5.556, 21.389], [8.097, 1.671, 20.848], [2.344, 5.181, 22.641], [2.993, 0.158, 23.403], [8.497, 9.172, 21.329], [6.4, 4.037, 21.656], [0.27, 1.584, 16.541], [2.515, 4.493, 20.063], [0.307, 3.792, 18.409], [10.271, 6.928, 23.284], [4.188, 9.095, 22.874], [6.683, 4.91, 16.135], [7.117, 2.208, 18.962], [4.645, 3.816, 23.719], [5.506, 0.176, 23.364], [8.033, 3.456, 22.702], [1.963, 2.59, 14.735], [2.927, 4.652, 17.614], [0.962, 5.556, 18.887], [6.588, 4.009, 19.764], [9.4, 1.96, 22.581], [7.549, 5.427, 14.224], [0.22, 0.511, 23.191], [3.436, 9.635, 21.028], [9.658, 3.29, 16.976], [6.842, 0.276, 21.738], [4.68, 0.872, 17.274], [3.603, 10.236, 18.511], [2.891, 7.509, 23.1], [1.702, 0.379, 21.67], [7.813, 3.943, 17.457], [1.308, 6.986, 21.892], [5.813, 8.93, 21.471], [0.405, 1.97, 21.134], [0.152, 5.305, 21.158], [0.85, 8.955, 22.007], [6.23, 0.399, 19.618], [9.576, 6.294, 18.766], [3.888, 7.703, 18.783], [2.146, 10.118, 12.527], [9.192, 4.443, 13.7], [6.582, 1.604, 16.771], [1.28, 9.783, 16.954], [7.587, 8.965, 16.345], [10.329, 4.937, 15.645], [6.922, 7.304, 13.647], [5.059, 8.55, 10.179], [1.232, 10.461, 14.19], [6.67, 1.206, 14.099], [1.851, 0.956, 15.602], [3.362, 7.208, 14.159], [5.08, 7.408, 17.142], [3.694, 7.763, 15.885], [1.462, 7.361, 19.892], [8.491, 0.168, 15.849], [5.227, 6.634, 13.59], [3.963, 0.296, 15.415], [1.247, 6.732, 17.201], [6.995, 1.926, 11.857]]}, "structure_after_r2SCAN": {"cell_angstrom": [10.5, 10.5, 29.0], "elements": "O O O Si O O Si Si O O O O O O Si O O Si Si O O O Si O O Si Si Si Si O O O Si Si O O O O O O O O O Si O Si O O O O O O Si Si Si O Si O Si O Si O O Si O Si Si O O O O O O O Hf Hf O O O Hf O O O Hf O Hf Hf O O O O Hf O Hf O O Hf O Hf O Hf O O Hf O Hf O O O O O O Hf O O O O Hf Hf Hf O O O O O Hf O Hf O O O Hf Hf Hf O O Hf O Hf O O O O O O O Sc Sc O O Sc O Nb O O O Nb Sc Sc O O O O O O Sc", "tags": "0101010001001100011110011111000000101000011100110011001110000000111100112121111221111222211111112111122221221222211122112221111212112112212211211111111111111111111111", "positions_angstrom": [[1.491, 1.993, 8.811], [2.013, 4.28, 9.975], [9.067, 2.102, 5.306], [7.831, 1.803, 15.207], [9.126, 8.83, 7.463], [0.43, 3.912, 12.028], [10.117, 4.784, 8.187], [3.852, 3.66, 6.474], [1.049, 8.034, 7.53], [2.637, 7.953, 10.154], [8.272, 7.332, 5.463], [5.706, 0.946, 8.032], [7.273, 2.003, 9.866], [0.122, 10.198, 8.962], [5.2, 6.271, 7.089], [8.322, 10.027, 5.268], [3.523, 3.583, 8.035], [0.638, 0.994, 9.764], [1.832, 4.613, 11.527], [1.657, 6.21, 11.653], [7.237, 8.216, 11.768], [2.605, 4.09, 5.562], [10.39, 8.672, 8.466], [1.544, 0.544, 10.975], [9.119, 8.509, 14.178], [1.234, 6.298, 15.448], [6.45, 9.292, 10.806], [9.76, 3.455, 10.908], [1.323, 4.971, 5.937], [8.034, 4.657, 5.659], [4.728, 7.453, 6.083], [4.507, 6.543, 8.536], [7.152, 0.854, 8.784], [3.943, 8.838, 6.379], [3.057, 3.973, 12.333], [4.949, 4.838, 6.385], [9.849, 4.607, 9.767], [9.481, 3.463, 7.483], [6.614, 1.457, 5.587], [8.233, 0.871, 7.564], [0.058, 4.29, 5.197], [7.293, 9.891, 9.553], [3.761, 1.336, 12.749], [3.984, 7.963, 9.219], [1.112, 4.947, 7.565], [1.286, 8.006, 5.917], [9.948, 1.952, 10.372], [9.672, 6.488, 12.731], [4.82, 10.1, 5.952], [6.773, 6.34, 7.35], [6.604, 9.213, 14.35], [10.503, 7.684, 9.79], [9.26, 3.594, 5.866], [5.319, 1.043, 6.442], [2.693, 2.995, 9.248], [3.858, 9.183, 13.048], [4.014, 2.703, 11.885], [9.29, 6.03, 7.548], [9.034, 8.709, 5.839], [0.013, 8.662, 5.189], [8.076, 6.075, 6.466], [2.578, 8.879, 5.529], [1.52, 6.485, 5.44], [8.101, 0.973, 5.942], [6.122, 10.589, 11.764], [1.228, 7.578, 10.857], [10.32, 7.816, 13.363], [0.758, 8.552, 12.136], [3.565, 8.89, 7.958], [4.25, 2.17, 6.046], [3.685, 2.342, 10.335], [1.073, 7.518, 14.372], [7.299, 6.195, 23.036], [5.413, 4.259, 15.454], [4.587, 6.432, 23.136], [9.111, 8.21, 19.52], [5.425, 3.146, 18.415], [5.813, 6.025, 17.613], [3.393, 2.407, 16.942], [4.704, 2.529, 23.176], [8.611, 1.08, 23.178], [7.188, 7.354, 15.89], [8.775, 3.132, 14.95], [2.779, 9.591, 18.944], [5.505, 3.196, 12.062], [7.368, 8.123, 22.35], [1.805, 4.388, 21.567], [5.665, 8.145, 23.569], [10.885, 4.312, 23.156], [9.434, 9.558, 17.932], [1.327, 10.955, 19.65], [3.533, 4.133, 15.844], [8.52, 3.551, 11.936], [5.877, 9.66, 19.288], [6.332, 9.828, 17.207], [7.228, 8.196, 19.172], [9.961, 9.903, 22.972], [9.363, 2.174, 18.196], [4.744, 4.961, 18.946], [2.614, 5.663, 14.827], [10.658, 0.615, 18.023], [8.427, 8.88, 23.743], [8.714, 7.005, 21.205], [9.577, 5.932, 22.73], [6.094, 2.779, 21.743], [5.249, 10.543, 13.685], [3.118, 2.939, 22.094], [5.297, 6.219, 21.322], [8.488, 2.369, 20.79], [2.733, 5.845, 22.573], [3.382, 0.821, 23.336], [8.886, 9.836, 21.261], [6.789, 4.701, 21.588], [0.616, 1.867, 16.456], [2.888, 5.058, 19.945], [0.742, 4.333, 18.033], [10.66, 7.592, 23.216], [4.576, 9.759, 22.806], [6.972, 5.283, 16.129], [7.573, 2.82, 18.904], [5.034, 4.48, 23.651], [5.895, 0.84, 23.296], [8.422, 4.119, 22.634], [2.326, 2.845, 14.723], [3.375, 5.173, 17.509], [1.365, 6.07, 18.68], [6.952, 4.622, 19.694], [9.788, 2.624, 22.513], [7.713, 5.642, 14.2], [0.609, 1.174, 23.123], [3.651, 10.183, 20.959], [10.014, 3.595, 16.774], [7.231, 0.939, 21.67], [5.123, 1.42, 17.17], [4.301, 10.89, 18.598], [3.28, 8.172, 23.032], [2.09, 1.043, 21.602], [8.215, 4.341, 17.368], [1.697, 7.65, 21.824], [6.202, 9.593, 21.403], [0.775, 2.665, 21.075], [0.531, 5.958, 21.113], [1.239, 9.619, 21.939], [6.785, 0.98, 19.526], [9.97, 6.753, 18.69], [4.408, 8.342, 18.708], [2.288, 10.315, 12.545], [9.314, 4.677, 13.552], [6.98, 2.056, 16.6], [1.896, 10.284, 17.229], [8.132, 9.291, 16.075], [10.554, 5.147, 15.316], [7.173, 7.494, 13.588], [5.122, 8.573, 10.186], [1.549, 10.634, 14.312], [6.83, 1.519, 13.944], [2.27, 1.232, 15.595], [3.609, 7.395, 13.985], [5.404, 7.92, 16.933], [4.019, 8.028, 15.659], [1.843, 7.946, 19.774], [8.75, 0.524, 15.517], [5.485, 6.864, 13.449], [4.308, 0.63, 15.419], [1.417, 6.932, 16.887], [7.026, 2.108, 11.794]]}, "run_times": ["melt and quench of 2 cells with the learned potential PET-MAD, 64 runs (166 atoms): 2,977 to 4,756 s each on 4 vCPUs (AMD EPYC, Intel Xeon).", "r²SCAN relaxation, 128 runs (166 atoms): 106 to 1,069 s each on 16 vCPUs (AMD EPYC, Intel Xeon).", "HSE06 single point, 4 runs (166 atoms): 467 to 502 s each on 16 vCPUs (AMD EPYC)."]}